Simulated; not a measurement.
{"formula": "Nb7Ru6B8", "space_group": "P6/m", "property": "phonon spectrum", "method": {"name": "harmonic phonons by finite displacements in r²SCAN", "program": "The DFT code for the forces and phonopy 4.13 for the interpolation, with our own scripts for the force constants and sums", "known_error": "In our tests on crystals that r²SCAN makes metals without moments, the entropy at 298 K was typically 2% from the measured one and at worst 13% too low (13 crystals), the highest optical frequency at Γ, without any longitudinal shift, typically 4% and at worst 14% (14), and the zone's boundary wasn't tested."}, "notes": ["The force constants are from frozen waves at 6 distinct wavevectors, on a superlattice that is at least 12 Å across.", "The electrons are smeared by 0.15 eV, which weakens any anomaly that comes from the Fermi surface.", "The sums over the modes are given whether or not the crystal survives to each temperature, and leave out anharmonicity, thermal expansion and the electrons' part.", "The k-points can move a metal's low modes far: in our tests a denser mesh raised one by half in one metal, and made a large imaginary one real in another.", "An instability that the Fermi surface causes between the calculated wavevectors could be missed, as could a weak one to a uniform strain.", "The Debye temperature is that of a Debye spectrum with the same mean frequency, and can lie far from the usual one, which rests on the sound waves.", "The dispersion's lines are in the reciprocal axes of the conventional cell, and run from Γ up to the wave that doubles the primitive cell. A point with * is interpolated, which is least sure for the lowest branches, and can make a real mode imaginary."], "structure": {"cell": {"a": 9.548, "c": 3.111}, "sites": [["Nb", "1a", 0, 0, 0], ["Nb", "6j", 0.0863, 0.3629, 0], ["Ru", "6k", 0.1543, 0.6404, 0.5], ["B", "2c", "1/3", "2/3", 0], ["B", "6k", 0.0653, 0.8467, 0.5]], "relaxed_in": "r²SCAN", "starting_structure": "a calculated one from the Materials Project"}, "values": {"has_imaginary_modes": false, "highest_frequency_cm-1": 687, "optical_frequencies_at_gamma_cm-1": [143, 145, 147, 147, 149, 149, 152, 152, 153, 157, 157, 160, 189, 189, 189, 190, 190, 207, 211, 211, 212, 222, 222, 223, 223, 229, 229, 238, 246, 253, 257, 257, 262, 262, 270, 285, 465, 465, 478, 478, 491, 491, 504, 504, 517, 517, 521, 528, 567, 567, 570, 573, 573, 578, 581, 607, 607, 642, 642, 669], "frequencies_at_zone_boundary_cm-1": {"M": [81, 86, 87, 94, 134, 137, 138, 139, 140, 142, 161, 166, 167, 169, 177, 181, 184, 191, 192, 193, 195, 198, 200, 207, 209, 217, 218, 224, 230, 244, 248, 250, 255, 255, 256, 259, 265, 275, 278, 466, 467, 478, 483, 487, 493, 503, 505, 519, 520, 520, 529, 567, 569, 569, 571, 572, 576, 578, 607, 610, 639, 642, 670], "L": [140, 149, 160, 161, 162, 165, 168, 168, 176, 182, 189, 190, 192, 197, 200, 200, 203, 206, 210, 215, 219, 219, 219, 228, 228, 230, 236, 239, 239, 240, 241, 244, 246, 248, 249, 258, 261, 263, 268, 452, 452, 454, 454, 465, 466, 472, 474, 492, 500, 538, 587, 589, 603, 604, 616, 629, 630, 644, 645, 661, 662, 675, 686], "A": [141, 141, 158, 162, 165, 167, 167, 173, 173, 189, 189, 189, 189, 196, 203, 203, 206, 213, 213, 214, 214, 214, 220, 228, 228, 234, 234, 237, 240, 240, 242, 242, 242, 245, 250, 261, 262, 262, 278, 452, 452, 453, 453, 467, 467, 467, 467, 489, 502, 540, 587, 592, 603, 603, 615, 629, 629, 645, 645, 661, 661, 677, 687]}, "dispersion_cm-1": {"(ζ, 0, 0)": {"ζ = 0": [0, 0, 0, 143, 145, 147, 147, 149, 149, 152, 152, 153, 157, 157, 160, 189, 189, 189, 190, 190, 207, 211, 211, 212, 222, 222, 223, 223, 229, 229, 238, 246, 253, 257, 257, 262, 262, 270, 285, 465, 465, 478, 478, 491, 491, 504, 504, 517, 517, 521, 528, 567, 567, 570, 573, 573, 578, 581, 607, 607, 642, 642, 669], "ζ = 1/4*": [44, 47, 74, 121, 125, 136, 141, 142, 144, 156, 161, 162, 167, 169, 172, 186, 187, 190, 191, 192, 201, 201, 204, 210, 211, 215, 224, 225, 230, 238, 243, 244, 254, 255, 260, 261, 264, 272, 282, 465, 466, 478, 480, 490, 492, 504, 505, 518, 519, 521, 528, 567, 568, 569, 572, 573, 578, 579, 607, 609, 641, 642, 669], "ζ = 1/2": [81, 86, 87, 94, 134, 137, 138, 139, 140, 142, 161, 166, 167, 169, 177, 181, 184, 191, 192, 193, 195, 198, 200, 207, 209, 217, 218, 224, 230, 244, 248, 250, 255, 255, 256, 259, 265, 275, 278, 466, 467, 478, 483, 487, 493, 503, 505, 519, 520, 520, 529, 567, 569, 569, 571, 572, 576, 578, 607, 610, 639, 642, 670]}, "(ζ, ζ, 0)": {"ζ = 0": [0, 0, 0, 143, 145, 147, 147, 149, 149, 152, 152, 153, 157, 157, 160, 189, 189, 189, 190, 190, 207, 211, 211, 212, 222, 222, 223, 223, 229, 229, 238, 246, 253, 257, 257, 262, 262, 270, 285, 465, 465, 478, 478, 491, 491, 504, 504, 517, 517, 521, 528, 567, 567, 570, 573, 573, 578, 581, 607, 607, 642, 642, 669], "ζ = 1/3*": [96, 98, 99, 99, 103, 103, 151, 151, 158, 159, 159, 162, 162, 165, 170, 176, 185, 185, 187, 187, 191, 202, 202, 205, 205, 217, 221, 224, 242, 242, 246, 252, 252, 255, 257, 261, 261, 277, 277, 466, 466, 478, 484, 484, 494, 504, 504, 520, 520, 521, 529, 568, 568, 569, 572, 572, 575, 578, 609, 609, 640, 640, 670], "ζ = 1/2": [81, 86, 87, 94, 134, 137, 138, 139, 140, 142, 161, 166, 167, 169, 177, 181, 184, 191, 192, 193, 195, 198, 200, 207, 209, 217, 218, 224, 230, 244, 248, 250, 255, 255, 256, 259, 265, 275, 278, 466, 467, 478, 483, 487, 493, 503, 505, 519, 520, 520, 529, 567, 569, 569, 571, 572, 576, 578, 607, 610, 639, 642, 670]}, "(0, 0, ζ)": {"ζ = 0": [0, 0, 0, 143, 145, 147, 147, 149, 149, 152, 152, 153, 157, 157, 160, 189, 189, 189, 190, 190, 207, 211, 211, 212, 222, 222, 223, 223, 229, 229, 238, 246, 253, 257, 257, 262, 262, 270, 285, 465, 465, 478, 478, 491, 491, 504, 504, 517, 517, 521, 528, 567, 567, 570, 573, 573, 578, 581, 607, 607, 642, 642, 669], "ζ = 1/4": [118, 118, 140, 142, 142, 145, 153, 155, 155, 170, 170, 174, 174, 174, 186, 192, 196, 196, 203, 203, 210, 211, 211, 221, 221, 221, 227, 234, 234, 234, 234, 242, 246, 246, 257, 257, 265, 268, 272, 459, 459, 464, 464, 465, 465, 491, 491, 507, 532, 540, 556, 560, 596, 596, 598, 609, 609, 614, 617, 617, 657, 657, 682], "ζ = 1/2": [141, 141, 158, 162, 165, 167, 167, 173, 173, 189, 189, 189, 189, 196, 203, 203, 206, 213, 213, 214, 214, 214, 220, 228, 228, 234, 234, 237, 240, 240, 242, 242, 242, 245, 250, 261, 262, 262, 278, 452, 452, 453, 453, 467, 467, 467, 467, 489, 502, 540, 587, 592, 603, 603, 615, 629, 629, 645, 645, 661, 661, 677, 687]}}, "density_of_states": {"bin_width_cm-1": 40, "percent_of_modes": [0, 1, 2, 9, 17, 18, 15, 0, 0, 0, 0, 9, 6, 4, 7, 6, 5, 1]}, "mean_frequency_cm-1": 335, "mean_frequency_by_element_cm-1": {"Nb": 218, "Ru": 194, "B": 543}, "debye_temperature_of_the_mean_frequency_K": 643, "widest_gap_cm-1": 166, "branch_groups": [{"branches": 39, "range_cm-1": [0, 285], "kinetic_energy_percent": {"Nb": 52, "Ru": 46}}, {"branches": 24, "range_cm-1": [451, 687], "kinetic_energy_percent": {"B": 97}}], "zero_point_energy_meV_per_atom": 62.3, "vibrational_free_energy_meV_per_atom": {"50 K": 62, "100 K": 61, "200 K": 52, "298 K": 36, "600 K": -52, "1000 K": -224}, "vibrational_entropy_J_per_K_mol_atoms": {"50 K": 0.6, "100 K": 4.1, "200 K": 12.6, "298 K": 19.7, "600 K": 35.0, "1000 K": 47.2}, "isochoric_heat_capacity_J_per_K_mol_atoms": {"50 K": 2.2, "100 K": 8.4, "200 K": 15.9, "298 K": 19.7, "600 K": 23.3, "1000 K": 24.3}, "isochoric_specific_heat_at_298_K_J_per_g_K": 0.307, "mean_on_site_force_constant_N_per_m": {"Nb": 286, "Ru": 243, "B": 194}, "rms_displacement_along_one_axis_at_298_K_Å": {"Nb": 0.048, "Ru": 0.052, "B": 0.065}, "rms_displacement_along_one_axis_at_0_K_Å": {"Nb": 0.03, "Ru": 0.031, "B": 0.055}, "rms_displacement_by_axis_at_298_K_Å": {"Nb": {"c": 0.047, "perpendicular to c": 0.049}, "Ru": {"c": 0.058, "perpendicular to c": 0.048}, "B": {"c": 0.061, "perpendicular to c": 0.067}}}, "ground_state": {"method": "r²SCAN", "program": "dft", "energy_above_hull_meV_per_atom": 0, "magnetic_order": "none"}, "notes_on_the_results": {"notes": ["The zone's boundary is listed only where a wave doubles the cell. The softest mode there has 64% of its kinetic energy on Ru and 33% on Nb, and moves the atoms mostly perpendicular to c. Ru moves furthest."]}, "run_times": {"this_property": ["r²SCAN single point, 85 runs: from 13 s (21 atoms, 576 k-points) to 12 min (84 atoms, 144 k-points) on 16 vCPUs, summing to 5.7 h.", "phonopy, phonon spectrum and thermal properties from given force constants (21 atoms): 3 s on 4 vCPUs (Intel Xeon).", "phonopy, phonon density of states from given force constants (21 atoms): 2 s on 4 vCPUs (Intel Xeon).", "phonopy, phonon dispersion from given force constants (21 atoms): 2 s on 4 vCPUs (Intel Xeon).", "Together these used 92 vCPU-hours."]}}